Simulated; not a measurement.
{"formula": "EuNiAl4Si2", "space_group": "P4/mmm", "property": "orbital make-up of the electronic states", "method": {"name": "r²SCAN, with Löwdin's projections of the states", "program": "our DFT code", "known_error": "In our tests on 61 crystals, our DFT code and VASP agreed within 0.05 eV on a centre and 1 point on a share nine times in ten, but another choice of orbitals often changes a share by 10 to 60% of itself, and typically moves a centre by 0.1 eV, or by 0.3 for an early metal's d and 0.7 for a metal's p."}, "notes": ["Our DFT code projects the states on free atoms' orbitals, made orthogonal by Löwdin's method, and our own script averages over energy, so counts and shares are approximate.", "A shell's centre is the mean energy of the middle 80% of its filled states, over all its element's atoms, and its marks are the means around their 10% and 90% points. Its count includes its share of the bonds, so a formally empty shell has one too.", "Energies are from the Fermi level, and states are counted down to −12 eV, or −17 for Eu 5d, Al 3p and Si 3p. A shell may have gaps between its marks, so its centre is a mean and needn't be a level. Weight in a distant band can pull a mark far out, and the centre too.", "Densities of states are of both spins, and are converged to about 5%, except beside narrow peaks and in dips. Those at the Fermi level are averaged over about 0.1 eV, so beside a steep edge they take in its tail.", "The rest of the states lies in shells that aren't named, such as most elements' outer s, or in no orbital, as between the atoms. Most metals' empty p shells aren't projected on, so their neighbours' counts and shares take in part of that weight.", "The d shell of Eu is wide enough to take in part of the neighbours' states, so its weight in the filled states and at the Fermi level can be too high.", "These states are calculated without spin–orbit coupling, which would split Eu 4f.", "The remaining notes are on the crystal's structure and ground state.", "r²SCAN puts Eu's filled 4f levels too high, which narrows the gap of a compound of divalent Eu or closes it, and its volume can be 5% too small.", "r²SCAN can choose the wrong magnetic order in a metal."], "values": {"filled_shells": {"Eu 5d": {"electrons_per_atom": 1.9, "centre_eV": -4.02, "lower_mark_eV": -9.7, "upper_mark_eV": -0.9}, "Eu 4f": {"electrons_per_atom": 6.8, "centre_eV": -0.74, "lower_mark_eV": -1.0, "upper_mark_eV": -0.6}, "Ni 3d": {"electrons_per_atom": 8.9, "centre_eV": -2.98, "lower_mark_eV": -4.1, "upper_mark_eV": -2.1}, "Al 3p": {"electrons_per_atom": 2.1, "centre_eV": -4.38, "lower_mark_eV": -9.2, "upper_mark_eV": -1.2}, "Si 3p": {"electrons_per_atom": 2.9, "centre_eV": -4.08, "lower_mark_eV": -7.6, "upper_mark_eV": -1.4}}, "states_at_the_fermi_level_per_eV_per_atom": 0.25, "mean_states_per_eV_per_atom_in_ranges_from_the_fermi_level": {"−1.5 to 0 eV": 0.78, "−0.3 to 0 eV": 0.22, "0 to 0.3 eV": 0.27, "0 to 1.5 eV": 0.42}, "shares_at_the_fermi_level_percent": {"Al 3p": 25, "Si 3p": 20, "Eu 5d": 13, "Eu 4f": 12, "Ni 3d": 7, "the rest": 23}, "states_at_the_fermi_level_per_eV_per_atom_of_its_element": {"Eu 5d": 0.26, "Eu 4f": 0.25, "Ni 3d": 0.14, "Al 3p": 0.12, "Si 3p": 0.2}}, "structure": {"cell": {"a": 4.131, "c": 8.046}, "sites": [["Eu", "1a", 0, 0, 0], ["Ni", "1b", 0, 0, 0.5], ["Al", "4i", 0, 0.5, 0.3369], ["Si", "2h", 0.5, 0.5, 0.1459]], "relaxed_in": "r²SCAN", "starting_structure": "a calculated one, made by putting other elements into a structure from the Materials Project or the Crystallography Open Database and relaxing it with the learned potential PET-OMat"}, "ground_state": {"method": "r²SCAN", "program": "our DFT code", "energy_above_hull_meV_per_atom": 0, "magnetic_order": "ferromagnetic"}, "notes_on_the_results": {"notes": ["Within 1.5 eV of the Fermi level the density of states, per eV and atom and averaged over about 0.1 eV, is highest (3.26) at −0.75 eV. It stays above half of that from −0.88 to −0.63 eV. Within 1.5 eV of the Fermi level it is lowest (0.21) at −0.15 eV."]}, "run_times": {"this_property": ["Our DFT code, r²SCAN single point with density of states (8 atoms, 405 k-points, 2,048-point k-mesh for the density of states, spin-polarised): 28 s on 16 vCPUs (Intel Xeon)."]}}